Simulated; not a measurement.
{"formula": "PtRhO2", "space_group": "R-3m", "property": "electric field gradients and quadrupole couplings", "method": {"name": "r²SCAN", "program": "dft", "known_error": "In our tests on 74 crystals, 83 quadrupole couplings of various elements lay typically 10% from the measured ones, and within 25% four times in five, though small ones can be far off."}, "notes": ["The gradients are for atoms at rest. Vzz is the tensor's principal value of largest size. A coupling is the size of eQVzz/h, for the isotope's tabulated quadrupole moment Q (Stone, IAEA, INDC(NDS)-0833, 2021).", "Spin–orbit coupling is left out, which can move the gradients at and beside Pt. In our tests it moved some heavy elements' by next to nothing, and Bi's in Bi₂Se₃ by over half."], "caution": "Some of these results are doubtful; see the notes after them.", "values": {"sites": {"Pt": {"Vzz_1e21_V_per_m2": null}, "Rh": {"Vzz_1e21_V_per_m2": 3.09, "asymmetry": 0.0}, "O": {"Vzz_1e21_V_per_m2": 4.22, "asymmetry": 0.0, "Vzz_axis": "along c (towards a neighbouring Pt)", "isotope": "17O", "quadrupole_coupling_size_MHz": 2.61, "highest_NQR_line_MHz": 0.783}}}, "structure": {"cell": {"a": 3.001, "c": 18.271}, "sites": [["Pt", "3a", 0, 0, 0], ["Rh", "3b", 0, 0, 0.5], ["O", "6c", 0, 0, 0.1092]], "relaxed_in": "r²SCAN", "starting_structure": "a calculated one from the Alexandria database"}, "ground_state": {"method": "r²SCAN", "program": "dft", "energy_above_hull_meV_per_atom": 4, "magnetic_order": "none"}, "notes_on_the_results": {"notes": ["In 10²¹ V/m², Vzz comes out as +0.23 (asymmetry 0.00) at Pt. That isn't given as a value, since it's what is left of large parts that cancel, on which our codes have disagreed.", "By Löwdin's projections, O's p orbital along the axis of Vzz holds 1.58 electrons, and the two across it 1.66 each on average. These counts move charge from anions to cations, so they compare only between sites with like neighbours, and to about 0.03 electron. In our tests an imbalance of under 0.2 electron followed the gradient poorly.", "At Rh, a coarser mesh of k-points may change the gradient by up to a quarter, or by 0.04 × 10²¹ V/m² where it is small."]}, "run_times": {"this_property": ["r²SCAN single point with electric field gradients, 2 runs (4 atoms): 9 s (10,584 k-points) and 18 s (25,600 k-points) on 16 vCPUs (AMD EPYC).", "r²SCAN single point (4 atoms, 5,324 k-points): 22 s on 4 vCPUs (AMD EPYC).", "Together these used 8.7 vCPU-minutes."]}}